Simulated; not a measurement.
{"formula": "Rb4MgU3O12", "space_group": "Im-3m", "property": "electric field gradients and quadrupole couplings", "method": {"name": "r²SCAN", "program": "dft", "known_error": "In our tests on 74 crystals, 83 quadrupole couplings of various elements lay typically 10% from the measured ones, and within 25% four times in five, though small ones can be far off."}, "notes": ["The gradients are for atoms at rest. Vzz is the tensor's principal value of largest size. A coupling is the size of eQVzz/h, for the isotope's tabulated quadrupole moment Q (Stone, IAEA, INDC(NDS)-0833, 2021). A site's number counts its element's sites in the structure's order. The gradients are calculated with harder PAW data than usual, which can change the gradients at elements other than U by about a tenth.", "Spin–orbit coupling is left out, which can move the gradients at and beside U. In our tests it moved some heavy elements' by next to nothing, and Bi's in Bi₂Se₃ by over half.", "The remaining notes are on the crystal's structure and ground state.", "Where empty 5f levels set the gap, that in r²SCAN can be far narrower than a hybrid functional's, and we haven't tested it against measurement.", "With spin–orbit coupling a gap in r²SCAN is usually too narrow, so it needn't be nearer the real one than the gap without."], "values": {"sites": {"Rb": {"Vzz_1e21_V_per_m2": -0.5, "asymmetry": 0.0, "isotope": "87Rb", "quadrupole_coupling_size_MHz": 1.61, "highest_NQR_line_MHz": 0.806}, "Mg": {"Vzz_1e21_V_per_m2": 0.0}, "U": {"Vzz_1e21_V_per_m2": 24.0, "asymmetry": 0.0, "Vzz_axis": "along ⟨100⟩ (towards a neighbouring O)"}, "O1": {"Vzz_1e21_V_per_m2": 2.59, "asymmetry": 0.0, "isotope": "17O", "quadrupole_coupling_size_MHz": 1.6, "highest_NQR_line_MHz": 0.48}, "O2": {"Vzz_1e21_V_per_m2": 2.94, "asymmetry": 0.0, "isotope": "17O", "quadrupole_coupling_size_MHz": 1.82, "highest_NQR_line_MHz": 0.546}}}, "structure": {"cell": {"a": 8.558}, "sites": [["Rb", "8c", 0.25, 0.25, 0.25], ["Mg", "2a", 0, 0, 0], ["U", "6b", 0, 0.5, 0.5], ["O", "12d", 0.25, 0, 0.5], ["O", "12e", 0.2684, 0, 0]], "relaxed_in": "r²SCAN", "starting_structure": "a calculated one from the Alexandria database"}, "ground_state": {"method": "r²SCAN", "program": "dft", "energy_above_hull_meV_per_atom": 32, "magnetic_order": "none"}, "notes_on_the_results": {"notes": ["Among the atoms of U, Vzz lies along 3 different directions."]}, "run_times": {"this_property": ["r²SCAN single point with electric field gradients (20 atoms, 5×5×5 k-mesh, 800 eV cutoff): 87 s on 4 vCPUs (Intel Xeon)."]}}